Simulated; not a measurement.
{"material": "amorphous Al₀.₅Zr₀.₅O₁.₅N₀.₁₇ on GaN", "family": "amorphous insulators on GaN and silicon carbide", "design": {"channel": "GaN", "host": "Zr", "guest": "Al", "share": 0.5, "nitrogen": 0.1}, "what": "one periodic stack of amorphous Al₀.₅Zr₀.₅O₁.₅N₀.₁₇ and GaN(0001), with two interfaces", "formula": "Al22Ga120Zr22H18N128O74", "method": "Quenched from the melt with the learned potential PET-MAD, and partly relaxed in r²SCAN with the channel's inner planes held. The barriers use this stack's line-up, HSE06 edges for the channel, and dielectric-dependent PBE0 edges for the vibrating glass. The channel is two mirrored halves, whose backs are capped with hydrogen and face each other across a gap.", "check_against_measurements": {"summary": "Barriers for holes were compared with 18 photoemission values from three groups, mostly of simple oxides on GaN. A change of insulator within one group's values was 0.63 eV off, against 1.03 eV for predicting no change, but among the metal oxides alone it was hardly better than predicting no change. Barriers for electrons failed the same check (1.6 eV off, no better than no change), and oxynitrides, the interface's own dipole and the other properties are unchecked.", "properties": {"barrier for holes": {"bar": "missed, with an error in a change of 0.63 eV, where 0.5 was allowed and predicting no change gives 1.03", "least_change_taken_as_resolved": "0.65 eV"}}, "failed": {"barrier for electrons": "an error in a change of 1.63 eV, against a bar of 0.50 and 1.60 for predicting no change"}}, "known_limit": "Against 12 measured cases on GaN and SiC, ten of this method's conduction edges were within about 0.8 eV, as often high as low. MgO's was about 3 eV too low, and that of an oxide of Al and Ti 1.5 eV too high. So a change in the barrier for electrons between insulators was no better than predicting none.", "caveats": ["By our own rule, a cell is partly crystallised if its cations' strongest Bragg peak is over half a perfect crystal's. Glassy ones have 0.15 to 0.4 of it, and some lie between.", "The hybrid's gaps of these glasses can miss those of real films by about 2 eV either way. Silica's is 9.9 eV against a measured 8.9 (Afanas'ev and Stesmans, 2000), and MgO's barriers on GaN are 2.3 eV for holes and 0.1 for electrons, against a measured 1.2 and 2.8 (Supardan and colleagues, 2019)."], "against_photoemission": "This very pair wasn't compared. In the check's Al₂O₃ on GaN, the insulator's conduction edge over the channel's valence edge is 0.13 eV above the median of 3 series of measurements (whose values span 0.8 eV), and the barrier for holes is within 0.1 eV of the median of 2 series of measurements (whose values span 0.8 eV). In the check's Al₀.₆₄Ti₀.₃₆O₁.₆₈ on GaN, the insulator's conduction edge over the channel's valence edge is 1.55 eV above one group's measured value, and the barrier for holes is 0.66 eV above one group's measured value. In the check's ZrO₂ on GaN, the insulator's conduction edge over the channel's valence edge is 0.32 eV below one group's measured value, and the barrier for holes is 0.75 eV above one group's measured value. Nitrogen moves the valence edge, and this design may miss by another amount.", "quench_ps": 13.8, "partly_crystallised": false, "strongest_bragg_peak_of_the_cations": 0.194, "barriers_ev": {"electrons": 2.097, "holes": 0.111}, "r2scan_gap_at_one_k_point_ev": 1.83, "largest_force_left_ev_angstrom": 0.138, "structure_from_learned_potential": {"lattice_angstrom": [[9.567, 5.524, 0.0], [-9.567, 5.524, 0.0], [0.0, 0.0, 45.315]], "sites_fractional": [["Ga", 0.0019, 0.5026, 0.612], ["Ga", 0.169, 0.8391, 0.618], ["Ga", 0.0083, 0.006, 0.6228], ["Ga", 0.1705, 0.334, 0.6212], ["Ga", 0.3368, 0.6696, 0.6174], ["Ga", 0.3342, 0.169, 0.6155], ["Ga", 0.502, 0.5013, 0.618], ["Ga", 0.6689, 0.8369, 0.6217], ["Ga", 0.5035, 0.0019, 0.6186], ["Ga", 0.666, 0.3318, 0.617], ["Ga", 0.8367, 0.6682, 0.6196], ["Ga", 0.8357, 0.1667, 0.6225], ["N", 0.1678, 0.6696, 0.6041], ["N", 0.3363, 0.0017, 0.6034], ["N", 0.1665, 0.1702, 0.6048], ["N", 0.3314, 0.4999, 0.6047], ["N", 0.5026, 0.835, 0.6042], ["N", 0.5036, 0.337, 0.6032], ["N", 0.6711, 0.6705, 0.6061], ["N", 0.8407, 0.0042, 0.607], ["N", 0.6728, 0.168, 0.6049], ["N", 0.8336, 0.4999, 0.6043], ["N", 0.0008, 0.8368, 0.6057], ["N", 0.0019, 0.3338, 0.6071], ["Ga", 0.1684, 0.6687, 0.5607], ["Ga", 0.3341, 0.0001, 0.5611], ["Ga", 0.1654, 0.1664, 0.5619], ["Ga", 0.3326, 0.4994, 0.5619], ["Ga", 0.5014, 0.834, 0.5618], ["Ga", 0.5003, 0.3342, 0.5609], ["Ga", 0.6673, 0.6682, 0.5625], ["Ga", 0.8346, 0.0004, 0.5634], ["Ga", 0.6676, 0.1659, 0.562], ["Ga", 0.8317, 0.5001, 0.5607], ["Ga", 0.9996, 0.8345, 0.5624], ["Ga", 0.9999, 0.3308, 0.5619], ["N", 0.0, 0.5, 0.5477], ["N", 0.1667, 0.8333, 0.5477], ["N", 0.0, 0.0, 0.5477], ["N", 0.1667, 0.3333, 0.5477], ["N", 0.3333, 0.6667, 0.5477], ["N", 0.3333, 0.1667, 0.5477], ["N", 0.5, 0.5, 0.5477], ["N", 0.6667, 0.8333, 0.5477], ["N", 0.5, 0.0, 0.5477], ["N", 0.6667, 0.3333, 0.5477], ["N", 0.8333, 0.6667, 0.5477], ["N", 0.8333, 0.1667, 0.5477], ["Ga", 0.0, 0.5, 0.5045], ["Ga", 0.1667, 0.8333, 0.5045], ["Ga", 0.0, 0.0, 0.5045], ["Ga", 0.1667, 0.3333, 0.5045], ["Ga", 0.3333, 0.6667, 0.5045], ["Ga", 0.3333, 0.1667, 0.5045], ["Ga", 0.5, 0.5, 0.5045], ["Ga", 0.6667, 0.8333, 0.5045], ["Ga", 0.5, 0.0, 0.5045], ["Ga", 0.6667, 0.3333, 0.5045], ["Ga", 0.8333, 0.6667, 0.5045], ["Ga", 0.8333, 0.1667, 0.5045], ["N", 0.1667, 0.6667, 0.4904], ["N", 0.3333, 1.0, 0.4904], ["N", 0.1667, 0.1667, 0.4904], ["N", 0.3333, 0.5, 0.4904], ["N", 0.5, 0.8333, 0.4904], ["N", 0.5, 0.3333, 0.4904], ["N", 0.6667, 0.6667, 0.4904], ["N", 0.8333, 1.0, 0.4904], ["N", 0.6667, 0.1667, 0.4904], ["N", 0.8333, 0.5, 0.4904], ["N", 0.0, 0.8333, 0.4904], ["N", 1.0, 0.3333, 0.4904], ["Ga", 0.1667, 0.6667, 0.4472], ["Ga", 0.3333, 1.0, 0.4472], ["Ga", 0.1667, 0.1667, 0.4472], ["Ga", 0.3333, 0.5, 0.4472], ["Ga", 0.5, 0.8333, 0.4472], ["Ga", 0.5, 0.3333, 0.4472], ["Ga", 0.6667, 0.6667, 0.4472], ["Ga", 0.8333, 1.0, 0.4472], ["Ga", 0.6667, 0.1667, 0.4472], ["Ga", 0.8333, 0.5, 0.4472], ["Ga", 0.0, 0.8333, 0.4472], ["Ga", 1.0, 0.3333, 0.4472], ["N", 0.0, 0.5, 0.4331], ["N", 0.1667, 0.8333, 0.4331], ["N", 0.0, 0.0, 0.4331], ["N", 0.1667, 0.3333, 0.4331], ["N", 0.3333, 0.6667, 0.4331], ["N", 0.3333, 0.1667, 0.4331], ["N", 0.5, 0.5, 0.4331], ["N", 0.6667, 0.8333, 0.4331], ["N", 0.5, 0.0, 0.4331], ["N", 0.6667, 0.3333, 0.4331], ["N", 0.8333, 0.6667, 0.4331], ["N", 0.8333, 0.1667, 0.4331], ["Ga", 0.0, 0.5, 0.3899], ["Ga", 0.1667, 0.8333, 0.3899], ["Ga", 0.0, 0.0, 0.3899], ["Ga", 0.1667, 0.3333, 0.3899], ["Ga", 0.3333, 0.6667, 0.3899], ["Ga", 0.3333, 0.1667, 0.3899], ["Ga", 0.5, 0.5, 0.3899], ["Ga", 0.6667, 0.8333, 0.3899], ["Ga", 0.5, 0.0, 0.3899], ["Ga", 0.6667, 0.3333, 0.3899], ["Ga", 0.8333, 0.6667, 0.3899], ["Ga", 0.8333, 0.1667, 0.3899], ["N", 0.1667, 0.6667, 0.3758], ["N", 0.3333, 1.0, 0.3758], ["N", 0.1667, 0.1667, 0.3758], ["N", 0.3333, 0.5, 0.3758], ["N", 0.5, 0.8333, 0.3758], ["N", 0.5, 0.3333, 0.3758], ["N", 0.6667, 0.6667, 0.3758], ["N", 0.8333, 1.0, 0.3758], ["N", 0.6667, 0.1667, 0.3758], ["N", 0.8333, 0.5, 0.3758], ["N", 0.0, 0.8333, 0.3758], ["N", 1.0, 0.3333, 0.3758], ["H", 0.3333, 1.0, 0.3533], ["H", 0.1667, 0.1667, 0.3533], ["H", 0.3333, 0.5, 0.3533], ["H", 0.5, 0.8333, 0.3533], ["H", 0.6667, 0.6667, 0.3533], ["H", 0.6667, 0.1667, 0.3533], ["H", 0.8333, 0.5, 0.3533], ["H", 0.0, 0.8333, 0.3533], ["H", 1.0, 0.3333, 0.3533], ["Ga", 0.9931, 0.4889, 0.9965], ["Ga", 0.159, 0.822, 0.9996], ["Ga", 0.0032, 0.9975, 0.0007], ["Ga", 0.1609, 0.3235, 0.9981], ["Ga", 0.3271, 0.6582, 0.001], ["Ga", 0.3308, 0.1632, 0.0001], ["Ga", 0.4996, 0.4985, 0.9984], ["Ga", 0.6621, 0.8283, 0.0047], ["Ga", 0.4948, 0.0002, 0.0022], ["Ga", 0.6684, 0.3295, 0.0011], ["Ga", 0.8279, 0.6568, 0.9983], ["Ga", 0.8314, 0.164, 0.0003], ["N", 0.1597, 0.6568, 0.0141], ["N", 0.3241, 0.9926, 0.014], ["N", 0.1667, 0.1645, 0.0149], ["N", 0.3294, 0.4913, 0.0129], ["N", 0.4956, 0.8296, 0.0139], ["N", 0.4997, 0.3314, 0.0133], ["N", 0.6668, 0.6644, 0.0143], ["N", 0.8321, 0.9952, 0.0132], ["N", 0.666, 0.1628, 0.0157], ["N", 0.8337, 0.497, 0.0139], ["N", 0.9934, 0.8247, 0.0136], ["N", 0.9986, 0.3285, 0.0136], ["Ga", 0.1648, 0.665, 0.0569], ["Ga", 0.3313, 0.9991, 0.0574], ["Ga", 0.1669, 0.1672, 0.0575], ["Ga", 0.3323, 0.4976, 0.0566], ["Ga", 0.4986, 0.8327, 0.058], ["Ga", 0.4999, 0.3331, 0.0569], ["Ga", 0.6673, 0.6652, 0.0578], ["Ga", 0.8342, 0.0006, 0.0576], ["Ga", 0.6674, 0.1671, 0.0581], ["Ga", 0.8345, 0.5001, 0.0569], ["Ga", 0.999, 0.8316, 0.0569], ["Ga", 0.0006, 0.3342, 0.0567], ["N", 0.0, 0.5, 0.0714], ["N", 0.1667, 0.8333, 0.0714], ["N", 0.0, 0.0, 0.0714], ["N", 0.1667, 0.3333, 0.0714], ["N", 0.3333, 0.6667, 0.0714], ["N", 0.3333, 0.1667, 0.0714], ["N", 0.5, 0.5, 0.0714], ["N", 0.6667, 0.8333, 0.0714], ["N", 0.5, 0.0, 0.0714], ["N", 0.6667, 0.3333, 0.0714], ["N", 0.8333, 0.6667, 0.0714], ["N", 0.8333, 0.1667, 0.0714], ["Ga", 0.0, 0.5, 0.1146], ["Ga", 0.1667, 0.8333, 0.1146], ["Ga", 0.0, 0.0, 0.1146], ["Ga", 0.1667, 0.3333, 0.1146], ["Ga", 0.3333, 0.6667, 0.1146], ["Ga", 0.3333, 0.1667, 0.1146], ["Ga", 0.5, 0.5, 0.1146], ["Ga", 0.6667, 0.8333, 0.1146], ["Ga", 0.5, 0.0, 0.1146], ["Ga", 0.6667, 0.3333, 0.1146], ["Ga", 0.8333, 0.6667, 0.1146], ["Ga", 0.8333, 0.1667, 0.1146], ["N", 0.1667, 0.6667, 0.1288], ["N", 0.3333, 1.0, 0.1288], ["N", 0.1667, 0.1667, 0.1288], ["N", 0.3333, 0.5, 0.1288], ["N", 0.5, 0.8333, 0.1288], ["N", 0.5, 0.3333, 0.1288], ["N", 0.6667, 0.6667, 0.1288], ["N", 0.8333, 1.0, 0.1288], ["N", 0.6667, 0.1667, 0.1288], ["N", 0.8333, 0.5, 0.1288], ["N", 0.0, 0.8333, 0.1288], ["N", 1.0, 0.3333, 0.1288], ["Ga", 0.1667, 0.6667, 0.1719], ["Ga", 0.3333, 1.0, 0.1719], ["Ga", 0.1667, 0.1667, 0.1719], ["Ga", 0.3333, 0.5, 0.1719], ["Ga", 0.5, 0.8333, 0.1719], ["Ga", 0.5, 0.3333, 0.1719], ["Ga", 0.6667, 0.6667, 0.1719], ["Ga", 0.8333, 1.0, 0.1719], ["Ga", 0.6667, 0.1667, 0.1719], ["Ga", 0.8333, 0.5, 0.1719], ["Ga", 0.0, 0.8333, 0.1719], ["Ga", 1.0, 0.3333, 0.1719], ["N", 0.0, 0.5, 0.1861], ["N", 0.1667, 0.8333, 0.1861], ["N", 0.0, 0.0, 0.1861], ["N", 0.1667, 0.3333, 0.1861], ["N", 0.3333, 0.6667, 0.1861], ["N", 0.3333, 0.1667, 0.1861], ["N", 0.5, 0.5, 0.1861], ["N", 0.6667, 0.8333, 0.1861], ["N", 0.5, 0.0, 0.1861], ["N", 0.6667, 0.3333, 0.1861], ["N", 0.8333, 0.6667, 0.1861], ["N", 0.8333, 0.1667, 0.1861], ["Ga", 0.0, 0.5, 0.2293], ["Ga", 0.1667, 0.8333, 0.2293], ["Ga", 0.0, 0.0, 0.2293], ["Ga", 0.1667, 0.3333, 0.2293], ["Ga", 0.3333, 0.6667, 0.2293], ["Ga", 0.3333, 0.1667, 0.2293], ["Ga", 0.5, 0.5, 0.2293], ["Ga", 0.6667, 0.8333, 0.2293], ["Ga", 0.5, 0.0, 0.2293], ["Ga", 0.6667, 0.3333, 0.2293], ["Ga", 0.8333, 0.6667, 0.2293], ["Ga", 0.8333, 0.1667, 0.2293], ["N", 0.1667, 0.6667, 0.2434], ["N", 0.3333, 1.0, 0.2434], ["N", 0.1667, 0.1667, 0.2434], ["N", 0.3333, 0.5, 0.2434], ["N", 0.5, 0.8333, 0.2434], ["N", 0.5, 0.3333, 0.2434], ["N", 0.6667, 0.6667, 0.2434], ["N", 0.8333, 1.0, 0.2434], ["N", 0.6667, 0.1667, 0.2434], ["N", 0.8333, 0.5, 0.2434], ["N", 0.0, 0.8333, 0.2434], ["N", 1.0, 0.3333, 0.2434], ["H", 0.3333, 1.0, 0.2659], ["H", 0.1667, 0.1667, 0.2659], ["H", 0.3333, 0.5, 0.2659], ["H", 0.5, 0.8333, 0.2659], ["H", 0.6667, 0.6667, 0.2659], ["H", 0.6667, 0.1667, 0.2659], ["H", 0.8333, 0.5, 0.2659], ["H", 0.0, 0.8333, 0.2659], ["H", 1.0, 0.3333, 0.2659], ["Zr", 0.3453, 0.5177, 0.6821], ["O", 0.9651, 0.8364, 0.8153], ["O", 0.8261, 0.6422, 0.9561], ["O", 0.7094, 0.1048, 0.7764], ["Zr", 0.5805, 0.9403, 0.84], ["O", 0.4449, 0.7772, 0.8076], ["O", 0.4332, 0.4539, 0.8679], ["O", 0.1262, 0.7765, 0.9589], ["O", 0.4363, 0.6036, 0.9099], ["O", 0.931, 0.9228, 0.8644], ["Zr", 0.8208, 0.4669, 0.9274], ["Al", 0.7776, 0.4813, 0.6792], ["N", 0.6247, 0.5661, 0.7591], ["N", 0.605, 0.4058, 0.9132], ["Zr", 0.9326, 0.7273, 0.8611], ["O", 0.1352, 0.5934, 0.8598], ["Al", 0.6668, 0.0082, 0.6769], ["O", 0.8491, 0.8155, 0.7084], ["Al", 0.6304, 0.9752, 0.7508], ["O", 0.5125, 0.0414, 0.9628], ["O", 0.2288, 0.9334, 0.7749], ["O", 0.1624, 0.8575, 0.8696], ["O", 0.8651, 0.3588, 0.8925], ["Al", 0.8908, 0.9386, 0.8265], ["O", 0.156, 0.4008, 0.7971], ["Al", 0.1897, 0.1629, 0.9381], ["N", 0.4319, 0.1821, 0.7076], ["O", 0.3623, 0.3809, 0.717], ["O", 0.901, 0.435, 0.6923], ["O", 0.3979, 0.1296, 0.8959], ["Zr", 0.322, 0.6854, 0.7363], ["O", 0.7232, 0.647, 0.8755], ["Al", 0.2922, 0.4378, 0.8935], ["O", 0.4434, 0.0158, 0.8173], ["Zr", 0.5621, 0.6939, 0.7902], ["Zr", 0.0827, 0.5274, 0.8123], ["O", 0.6187, 0.5762, 0.8157], ["O", 0.4741, 0.6751, 0.7091], ["O", 0.0992, 0.2204, 0.7199], ["Al", 0.2498, 0.7587, 0.8749], ["O", 0.8655, 0.6445, 0.659], ["O", 0.4801, 0.5058, 0.6573], ["O", 0.2952, 0.2909, 0.9094], ["Al", 0.9993, 0.2968, 0.9364], ["O", 0.3271, 0.8428, 0.7093], ["O", 0.1692, 0.3331, 0.6633], ["Zr", 0.6254, 0.612, 0.9219], ["O", 0.9498, 0.6603, 0.9054], ["O", 0.469, 0.1766, 0.7628], ["O", 0.4246, 0.838, 0.8656], ["Al", 0.7735, 0.2798, 0.771], ["O", 0.6788, 0.148, 0.8539], ["Al", 0.654, 0.0341, 0.9452], ["O", 0.3056, 0.6546, 0.961], ["O", 0.6659, 0.5061, 0.7033], ["Zr", 0.5126, 0.2001, 0.9342], ["O", 0.0493, 0.0009, 0.9617], ["Zr", 0.3407, 0.007, 0.736], ["Zr", 0.9716, 0.5339, 0.7387], ["Al", 0.3371, 0.8409, 0.6712], ["O", 0.2791, 0.159, 0.8486], ["O", 0.6496, 0.8249, 0.7553], ["O", 0.435, 0.8921, 0.7588], ["O", 0.9163, 0.1504, 0.9066], ["Zr", 0.9918, 0.8294, 0.9353], ["O", 0.7087, 0.8644, 0.8192], ["Al", 0.764, 0.1511, 0.888], ["O", 0.0346, 0.6948, 0.7119], ["O", 0.1565, 0.6169, 0.7625], ["O", 0.0584, 0.0173, 0.6626], ["O", 0.3524, 0.1813, 0.6553], ["Al", 0.0699, 0.8052, 0.791], ["O", 0.1644, 0.9921, 0.7145], ["Al", 0.4397, 0.3046, 0.8836], ["O", 0.3381, 0.1743, 0.9587], ["Zr", 0.7612, 0.3515, 0.8416], ["O", 0.9163, 0.4403, 0.7859], ["O", 0.6425, 0.1289, 0.9155], ["O", 0.3274, 0.6804, 0.6583], ["Zr", 0.1818, 0.2603, 0.8258], ["O", 0.1304, 0.4298, 0.9103], ["O", 0.7425, 0.3998, 0.7476], ["Al", 0.1528, 0.6381, 0.9431], ["O", 0.6877, 0.3325, 0.9607], ["Al", 0.418, 0.7307, 0.9297], ["O", 0.826, 0.1517, 0.9595], ["O", 0.1846, 0.8381, 0.6582], ["Al", 0.3449, 0.8628, 0.7955], ["N", 0.6608, 0.3178, 0.8018], ["O", 0.5853, 0.8546, 0.9421], ["O", 0.9419, 0.6754, 0.7677], ["Al", 0.2282, 0.0346, 0.8787], ["O", 0.1724, 0.7452, 0.811], ["N", 0.5027, 0.0105, 0.6607], ["Zr", 0.011, 0.827, 0.688], ["O", 0.952, 0.3596, 0.8396], ["O", 0.3784, 0.5732, 0.7643], ["Al", 0.8566, 0.9675, 0.8941], ["Al", 0.0473, 0.4188, 0.8745], ["O", 0.566, 0.3412, 0.8528], ["O", 0.2684, 0.7335, 0.9132], ["Al", 0.5993, 0.5216, 0.8521], ["Zr", 0.2365, 0.3619, 0.7586], ["O", 0.5381, 0.5531, 0.9603], ["O", 0.6547, 0.3276, 0.6583], ["N", 0.3138, 0.2799, 0.7871], ["N", 0.9918, 0.4684, 0.9536], ["O", 0.0, 0.1107, 0.8171], ["Zr", 0.2278, 0.1732, 0.6924], ["O", 0.7155, 0.9701, 0.8771], ["O", 0.1257, 0.271, 0.9574], ["O", 0.815, 0.8298, 0.9203], ["O", 0.6648, 0.0269, 0.7144], ["O", 0.1203, 0.0163, 0.9103], ["Zr", 0.7611, 0.5355, 0.7891], ["Zr", 0.6626, 0.6877, 0.7222], ["Zr", 0.9809, 0.2985, 0.6999], ["O", 0.9217, 0.3139, 0.7397], ["O", 0.667, 0.8653, 0.6606], ["O", 0.174, 0.3689, 0.8613], ["N", 0.8637, 0.5659, 0.8331], ["Zr", 0.4478, 0.1973, 0.808], ["Al", 0.4966, 0.1737, 0.6715], ["O", 0.1788, 0.5047, 0.7118], ["Zr", 0.5393, 0.3602, 0.736], ["O", 0.8325, 0.1633, 0.6644]]}, "structure_after_r2scan": {"lattice_angstrom": [[9.567, 5.524, 0.0], [-9.567, 5.524, 0.0], [0.0, 0.0, 45.315]], "sites_fractional": [["Ga", 0.0027, 0.5047, 0.6127], ["Ga", 0.1692, 0.8409, 0.6184], ["Ga", 0.0084, 0.008, 0.6226], ["Ga", 0.1713, 0.3361, 0.6217], ["Ga", 0.3374, 0.6721, 0.618], ["Ga", 0.3341, 0.1712, 0.6158], ["Ga", 0.5026, 0.5042, 0.6185], ["Ga", 0.6694, 0.8404, 0.6223], ["Ga", 0.5035, 0.0047, 0.6192], ["Ga", 0.6663, 0.3342, 0.6176], ["Ga", 0.8368, 0.6705, 0.6199], ["Ga", 0.8364, 0.1693, 0.6232], ["N", 0.1684, 0.6715, 0.6043], ["N", 0.3365, 0.004, 0.6036], ["N", 0.167, 0.1724, 0.6048], ["N", 0.332, 0.5024, 0.6049], ["N", 0.5032, 0.8377, 0.6046], ["N", 0.5041, 0.3396, 0.6035], ["N", 0.6716, 0.6737, 0.6063], ["N", 0.841, 0.0069, 0.6071], ["N", 0.6734, 0.1707, 0.6053], ["N", 0.8341, 0.502, 0.6047], ["N", 0.0012, 0.8384, 0.6058], ["N", 0.0026, 0.3357, 0.6072], ["Ga", 0.1686, 0.6689, 0.561], ["Ga", 0.3344, 0.0004, 0.5614], ["Ga", 0.1655, 0.1668, 0.5621], ["Ga", 0.3326, 0.4997, 0.5621], ["Ga", 0.5015, 0.8344, 0.5621], ["Ga", 0.5004, 0.3345, 0.5612], ["Ga", 0.6674, 0.6687, 0.5628], ["Ga", 0.8346, 0.0007, 0.5636], ["Ga", 0.6678, 0.1664, 0.5623], ["Ga", 0.8319, 0.5004, 0.5611], ["Ga", 1.0, 0.8349, 0.5626], ["Ga", 1.0, 0.3309, 0.5623], ["N", 0.0, 0.5, 0.5477], ["N", 0.1667, 0.8333, 0.5477], ["N", 0.0, 0.0, 0.5477], ["N", 0.1667, 0.3333, 0.5477], ["N", 0.3333, 0.6667, 0.5477], ["N", 0.3333, 0.1667, 0.5477], ["N", 0.5, 0.5, 0.5477], ["N", 0.6667, 0.8333, 0.5477], ["N", 0.5, 0.0, 0.5477], ["N", 0.6667, 0.3333, 0.5477], ["N", 0.8333, 0.6667, 0.5477], ["N", 0.8333, 0.1667, 0.5477], ["Ga", 0.0, 0.5, 0.5045], ["Ga", 0.1667, 0.8333, 0.5045], ["Ga", 0.0, 0.0, 0.5045], ["Ga", 0.1667, 0.3333, 0.5045], ["Ga", 0.3333, 0.6667, 0.5045], ["Ga", 0.3333, 0.1667, 0.5045], ["Ga", 0.5, 0.5, 0.5045], ["Ga", 0.6667, 0.8333, 0.5045], ["Ga", 0.5, 0.0, 0.5045], ["Ga", 0.6667, 0.3333, 0.5045], ["Ga", 0.8333, 0.6667, 0.5045], ["Ga", 0.8333, 0.1667, 0.5045], ["N", 0.1667, 0.6667, 0.4904], ["N", 0.3333, 1.0, 0.4904], ["N", 0.1667, 0.1667, 0.4904], ["N", 0.3333, 0.5, 0.4904], ["N", 0.5, 0.8333, 0.4904], ["N", 0.5, 0.3333, 0.4904], ["N", 0.6667, 0.6667, 0.4904], ["N", 0.8333, 1.0, 0.4904], ["N", 0.6667, 0.1667, 0.4904], ["N", 0.8333, 0.5, 0.4904], ["N", 0.0, 0.8333, 0.4904], ["N", 1.0, 0.3333, 0.4904], ["Ga", 0.1667, 0.6667, 0.4472], ["Ga", 0.3333, 1.0, 0.4472], ["Ga", 0.1667, 0.1667, 0.4472], ["Ga", 0.3333, 0.5, 0.4472], ["Ga", 0.5, 0.8333, 0.4472], ["Ga", 0.5, 0.3333, 0.4472], ["Ga", 0.6667, 0.6667, 0.4472], ["Ga", 0.8333, 1.0, 0.4472], ["Ga", 0.6667, 0.1667, 0.4472], ["Ga", 0.8333, 0.5, 0.4472], ["Ga", 0.0, 0.8333, 0.4472], ["Ga", 1.0, 0.3333, 0.4472], ["N", 0.0, 0.5, 0.4331], ["N", 0.1667, 0.8333, 0.4331], ["N", 0.0, 0.0, 0.4331], ["N", 0.1667, 0.3333, 0.4331], ["N", 0.3333, 0.6667, 0.4331], ["N", 0.3333, 0.1667, 0.4331], ["N", 0.5, 0.5, 0.4331], ["N", 0.6667, 0.8333, 0.4331], ["N", 0.5, 0.0, 0.4331], ["N", 0.6667, 0.3333, 0.4331], ["N", 0.8333, 0.6667, 0.4331], ["N", 0.8333, 0.1667, 0.4331], ["Ga", 0.0, 0.5, 0.3899], ["Ga", 0.1667, 0.8333, 0.3899], ["Ga", 0.0, 0.0, 0.3899], ["Ga", 0.1667, 0.3333, 0.3899], ["Ga", 0.3333, 0.6667, 0.3899], ["Ga", 0.3333, 0.1667, 0.3899], ["Ga", 0.5, 0.5, 0.3899], ["Ga", 0.6667, 0.8333, 0.3899], ["Ga", 0.5, 0.0, 0.3899], ["Ga", 0.6667, 0.3333, 0.3899], ["Ga", 0.8333, 0.6667, 0.3899], ["Ga", 0.8333, 0.1667, 0.3899], ["N", 0.1667, 0.6667, 0.3758], ["N", 0.3333, 1.0, 0.3758], ["N", 0.1667, 0.1667, 0.3758], ["N", 0.3333, 0.5, 0.3758], ["N", 0.5, 0.8333, 0.3758], ["N", 0.5, 0.3333, 0.3758], ["N", 0.6667, 0.6667, 0.3758], ["N", 0.8333, 1.0, 0.3758], ["N", 0.6667, 0.1667, 0.3758], ["N", 0.8333, 0.5, 0.3758], ["N", 0.0, 0.8333, 0.3758], ["N", 1.0, 0.3333, 0.3758], ["H", 0.3333, 1.0, 0.3533], ["H", 0.1667, 0.1667, 0.3533], ["H", 0.3333, 0.5, 0.3533], ["H", 0.5, 0.8333, 0.3533], ["H", 0.6667, 0.6667, 0.3533], ["H", 0.6667, 0.1667, 0.3533], ["H", 0.8333, 0.5, 0.3533], ["H", 0.0, 0.8333, 0.3533], ["H", 1.0, 0.3333, 0.3533], ["Ga", 0.9936, 0.4895, 0.9966], ["Ga", 0.1593, 0.8237, 0.0001], ["Ga", 0.0031, 0.9985, 0.0012], ["Ga", 0.1614, 0.3241, 0.9979], ["Ga", 0.3271, 0.6595, 0.0015], ["Ga", 0.3309, 0.1639, 0.9998], ["Ga", 0.501, 0.4992, 0.9969], ["Ga", 0.6611, 0.8289, 0.0026], ["Ga", 0.4951, 0.0011, 0.0024], ["Ga", 0.6685, 0.3299, 0.0011], ["Ga", 0.8286, 0.6572, 0.9987], ["Ga", 0.8324, 0.1653, 0.0005], ["N", 0.1595, 0.6579, 0.0145], ["N", 0.3247, 0.9941, 0.0142], ["N", 0.1674, 0.1657, 0.015], ["N", 0.3308, 0.4923, 0.0125], ["N", 0.4961, 0.8306, 0.014], ["N", 0.4999, 0.3322, 0.0132], ["N", 0.6662, 0.6654, 0.0136], ["N", 0.8311, 0.995, 0.0132], ["N", 0.6666, 0.1637, 0.0159], ["N", 0.834, 0.4969, 0.0142], ["N", 0.9937, 0.826, 0.0141], ["N", 0.9997, 0.3293, 0.0137], ["Ga", 0.1645, 0.6649, 0.057], ["Ga", 0.3312, 0.9993, 0.0573], ["Ga", 0.1674, 0.1677, 0.0574], ["Ga", 0.3328, 0.4976, 0.0562], ["Ga", 0.4991, 0.833, 0.0577], ["Ga", 0.5001, 0.3337, 0.0565], ["Ga", 0.667, 0.6656, 0.0571], ["Ga", 0.8336, 0.0, 0.0573], ["Ga", 0.6674, 0.1672, 0.058], ["Ga", 0.8346, 0.5001, 0.0569], ["Ga", 0.9989, 0.8317, 0.057], ["Ga", 0.0009, 0.3341, 0.0566], ["N", 0.0, 0.5, 0.0714], ["N", 0.1667, 0.8333, 0.0714], ["N", 0.0, 0.0, 0.0714], ["N", 0.1667, 0.3333, 0.0714], ["N", 0.3333, 0.6667, 0.0714], ["N", 0.3333, 0.1667, 0.0714], ["N", 0.5, 0.5, 0.0714], ["N", 0.6667, 0.8333, 0.0714], ["N", 0.5, 0.0, 0.0714], ["N", 0.6667, 0.3333, 0.0714], ["N", 0.8333, 0.6667, 0.0714], ["N", 0.8333, 0.1667, 0.0714], ["Ga", 0.0, 0.5, 0.1146], ["Ga", 0.1667, 0.8333, 0.1146], ["Ga", 0.0, 0.0, 0.1146], ["Ga", 0.1667, 0.3333, 0.1146], ["Ga", 0.3333, 0.6667, 0.1146], ["Ga", 0.3333, 0.1667, 0.1146], ["Ga", 0.5, 0.5, 0.1146], ["Ga", 0.6667, 0.8333, 0.1146], ["Ga", 0.5, 0.0, 0.1146], ["Ga", 0.6667, 0.3333, 0.1146], ["Ga", 0.8333, 0.6667, 0.1146], ["Ga", 0.8333, 0.1667, 0.1146], ["N", 0.1667, 0.6667, 0.1288], ["N", 0.3333, 1.0, 0.1288], ["N", 0.1667, 0.1667, 0.1288], ["N", 0.3333, 0.5, 0.1288], ["N", 0.5, 0.8333, 0.1288], ["N", 0.5, 0.3333, 0.1288], ["N", 0.6667, 0.6667, 0.1288], ["N", 0.8333, 1.0, 0.1288], ["N", 0.6667, 0.1667, 0.1288], ["N", 0.8333, 0.5, 0.1288], ["N", 0.0, 0.8333, 0.1288], ["N", 1.0, 0.3333, 0.1288], ["Ga", 0.1667, 0.6667, 0.1719], ["Ga", 0.3333, 1.0, 0.1719], ["Ga", 0.1667, 0.1667, 0.1719], ["Ga", 0.3333, 0.5, 0.1719], ["Ga", 0.5, 0.8333, 0.1719], ["Ga", 0.5, 0.3333, 0.1719], ["Ga", 0.6667, 0.6667, 0.1719], ["Ga", 0.8333, 1.0, 0.1719], ["Ga", 0.6667, 0.1667, 0.1719], ["Ga", 0.8333, 0.5, 0.1719], ["Ga", 0.0, 0.8333, 0.1719], ["Ga", 1.0, 0.3333, 0.1719], ["N", 0.0, 0.5, 0.1861], ["N", 0.1667, 0.8333, 0.1861], ["N", 0.0, 0.0, 0.1861], ["N", 0.1667, 0.3333, 0.1861], ["N", 0.3333, 0.6667, 0.1861], ["N", 0.3333, 0.1667, 0.1861], ["N", 0.5, 0.5, 0.1861], ["N", 0.6667, 0.8333, 0.1861], ["N", 0.5, 0.0, 0.1861], ["N", 0.6667, 0.3333, 0.1861], ["N", 0.8333, 0.6667, 0.1861], ["N", 0.8333, 0.1667, 0.1861], ["Ga", 0.0, 0.5, 0.2293], ["Ga", 0.1667, 0.8333, 0.2293], ["Ga", 0.0, 0.0, 0.2293], ["Ga", 0.1667, 0.3333, 0.2293], ["Ga", 0.3333, 0.6667, 0.2293], ["Ga", 0.3333, 0.1667, 0.2293], ["Ga", 0.5, 0.5, 0.2293], ["Ga", 0.6667, 0.8333, 0.2293], ["Ga", 0.5, 0.0, 0.2293], ["Ga", 0.6667, 0.3333, 0.2293], ["Ga", 0.8333, 0.6667, 0.2293], ["Ga", 0.8333, 0.1667, 0.2293], ["N", 0.1667, 0.6667, 0.2434], ["N", 0.3333, 1.0, 0.2434], ["N", 0.1667, 0.1667, 0.2434], ["N", 0.3333, 0.5, 0.2434], ["N", 0.5, 0.8333, 0.2434], ["N", 0.5, 0.3333, 0.2434], ["N", 0.6667, 0.6667, 0.2434], ["N", 0.8333, 1.0, 0.2434], ["N", 0.6667, 0.1667, 0.2434], ["N", 0.8333, 0.5, 0.2434], ["N", 0.0, 0.8333, 0.2434], ["N", 1.0, 0.3333, 0.2434], ["H", 0.3333, 1.0, 0.2659], ["H", 0.1667, 0.1667, 0.2659], ["H", 0.3333, 0.5, 0.2659], ["H", 0.5, 0.8333, 0.2659], ["H", 0.6667, 0.6667, 0.2659], ["H", 0.6667, 0.1667, 0.2659], ["H", 0.8333, 0.5, 0.2659], ["H", 0.0, 0.8333, 0.2659], ["H", 1.0, 0.3333, 0.2659], ["Zr", 0.3458, 0.5225, 0.6828], ["O", 0.9522, 0.8288, 0.8159], ["O", 0.8325, 0.6427, 0.9574], ["O", 0.7079, 0.1147, 0.7767], ["Zr", 0.5754, 0.9439, 0.8414], ["O", 0.4352, 0.7797, 0.8089], ["O", 0.4671, 0.4741, 0.8749], ["O", 0.1258, 0.783, 0.9599], ["O", 0.4265, 0.611, 0.9107], ["O", 0.9254, 0.9225, 0.8651], ["Zr", 0.8204, 0.4696, 0.9279], ["Al", 0.7726, 0.4871, 0.68], ["N", 0.617, 0.5697, 0.7603], ["N", 0.6101, 0.4, 0.9121], ["Zr", 0.9298, 0.731, 0.8629], ["O", 0.128, 0.6016, 0.8604], ["Al", 0.6673, 0.0162, 0.6776], ["O", 0.8494, 0.8206, 0.7101], ["Al", 0.6282, 0.9818, 0.7517], ["O", 0.5125, 0.0451, 0.9633], ["O", 0.2236, 0.9371, 0.7756], ["O", 0.1604, 0.864, 0.8697], ["O", 0.8723, 0.3607, 0.8943], ["Al", 0.8826, 0.9368, 0.8274], ["O", 0.146, 0.3967, 0.7959], ["Al", 0.1875, 0.1645, 0.938], ["N", 0.4296, 0.1878, 0.708], ["O", 0.3603, 0.3851, 0.7175], ["O", 0.8956, 0.4409, 0.6934], ["O", 0.3935, 0.128, 0.896], ["Zr", 0.318, 0.69, 0.737], ["O", 0.7259, 0.6598, 0.8776], ["Al", 0.2964, 0.4427, 0.8938], ["O", 0.439, 0.0214, 0.8181], ["Zr", 0.5539, 0.6976, 0.7917], ["Zr", 0.0915, 0.5312, 0.8127], ["O", 0.603, 0.5776, 0.8172], ["O", 0.4711, 0.679, 0.7101], ["O", 0.0958, 0.2267, 0.7205], ["Al", 0.2459, 0.7654, 0.8761], ["O", 0.8616, 0.6496, 0.6597], ["O", 0.4814, 0.5143, 0.6576], ["O", 0.2948, 0.2922, 0.909], ["Al", 0.0011, 0.3023, 0.936], ["O", 0.3266, 0.8484, 0.7099], ["O", 0.1722, 0.3364, 0.6635], ["Zr", 0.6057, 0.5993, 0.9173], ["O", 0.9517, 0.6655, 0.9062], ["O", 0.4628, 0.18, 0.7631], ["O", 0.4205, 0.8428, 0.867], ["Al", 0.773, 0.2896, 0.7705], ["O", 0.6788, 0.1544, 0.8546], ["Al", 0.655, 0.0386, 0.9457], ["O", 0.3034, 0.6607, 0.9619], ["O", 0.6626, 0.5131, 0.7043], ["Zr", 0.5117, 0.2004, 0.9341], ["O", 0.0473, 0.0036, 0.9623], ["Zr", 0.3375, 0.0128, 0.7366], ["Zr", 0.9673, 0.5452, 0.7391], ["Al", 0.3357, 0.8449, 0.6719], ["O", 0.2693, 0.1627, 0.8492], ["O", 0.6456, 0.8306, 0.7564], ["O", 0.4317, 0.8971, 0.7597], ["O", 0.9158, 0.1506, 0.9071], ["Zr", 0.9834, 0.8306, 0.9365], ["O", 0.7019, 0.8679, 0.8199], ["Al", 0.7671, 0.1584, 0.8884], ["O", 0.0366, 0.7029, 0.7121], ["O", 0.1499, 0.6174, 0.763], ["O", 0.0553, 0.019, 0.6624], ["O", 0.3502, 0.1851, 0.6555], ["Al", 0.0651, 0.8091, 0.7914], ["O", 0.1622, 0.9989, 0.7145], ["Al", 0.4456, 0.3051, 0.8838], ["O", 0.3363, 0.176, 0.9587], ["Zr", 0.7642, 0.3478, 0.8371], ["O", 0.9063, 0.443, 0.7918], ["O", 0.6424, 0.1304, 0.9157], ["O", 0.3275, 0.6848, 0.6588], ["Zr", 0.1739, 0.261, 0.8255], ["O", 0.1329, 0.4272, 0.9096], ["O", 0.7442, 0.4105, 0.7474], ["Al", 0.1507, 0.646, 0.9442], ["O", 0.6863, 0.3343, 0.961], ["Al", 0.4159, 0.7388, 0.9311], ["O", 0.8256, 0.1561, 0.96], ["O", 0.1835, 0.8409, 0.6585], ["Al", 0.3401, 0.869, 0.7964], ["N", 0.6522, 0.327, 0.7995], ["O", 0.583, 0.8577, 0.9453], ["O", 0.9363, 0.678, 0.7686], ["Al", 0.2234, 0.0395, 0.8793], ["O", 0.1648, 0.7469, 0.8113], ["N", 0.5016, 0.0157, 0.6614], ["Zr", 0.0082, 0.8338, 0.6883], ["O", 0.9591, 0.3649, 0.8406], ["O", 0.3712, 0.5768, 0.7649], ["Al", 0.8512, 0.9676, 0.8951], ["Al", 0.0521, 0.4271, 0.8752], ["O", 0.5519, 0.3296, 0.8502], ["O", 0.2653, 0.7401, 0.9143], ["Al", 0.6246, 0.5229, 0.8522], ["Zr", 0.2328, 0.3641, 0.7586], ["O", 0.5371, 0.547, 0.9585], ["O", 0.652, 0.3335, 0.6588], ["N", 0.3051, 0.2802, 0.7881], ["N", 0.9947, 0.4713, 0.9539], ["O", 0.9913, 0.1087, 0.818], ["Zr", 0.227, 0.1798, 0.6926], ["O", 0.7127, 0.9741, 0.8776], ["O", 0.1259, 0.2737, 0.9575], ["O", 0.8099, 0.8319, 0.9216], ["O", 0.6644, 0.0349, 0.7152], ["O", 0.1152, 0.0182, 0.9107], ["Zr", 0.752, 0.5449, 0.7907], ["Zr", 0.6606, 0.6946, 0.7238], ["Zr", 0.9797, 0.3081, 0.7016], ["O", 0.9235, 0.3273, 0.7417], ["O", 0.6678, 0.874, 0.661], ["O", 0.1966, 0.3959, 0.8593], ["N", 0.818, 0.5556, 0.8383], ["Zr", 0.4403, 0.2024, 0.8092], ["Al", 0.494, 0.1787, 0.6721], ["O", 0.1762, 0.5089, 0.7115], ["Zr", 0.5379, 0.3643, 0.7371], ["O", 0.833, 0.1717, 0.665]]}, "definitions": "The barrier for holes is the channel's valence edge less the insulator's, and that for electrons is the insulator's conduction edge less the channel's. By our own rule, the glass's valence edge passes over one filled level for every 20 anions, which in oxides usually puts it 0.2 to 0.7 eV under the highest, and with nitrogen can put it further. Its conduction edge passes over up to as many empty levels that are spread over fewer than ten atoms.", "run_times": ["r²SCAN and HSE06 on the channel's crystal (4 atoms): 11 s on 16 vCPUs (Intel Xeon).", "melt, quench and vibrations of the glass with PET-MAD, 6 runs (112 atoms): 887 to 1,583 s each on 4 vCPUs (AMD EPYC, Intel Xeon).", "r²SCAN relaxation of the glass in the DFT code, 6 runs (112 atoms): 114 to 957 s each on 16 vCPUs (AMD EPYC).", "levels of the glass in the DFT code, once with HSE06 and twice with dielectric-dependent PBE0, 6 runs (112 atoms): 192 to 459 s each on 16 vCPUs (AMD EPYC, Intel Xeon).", "melt and quench of the insulator on the channel with PET-MAD, 10 runs (294 atoms): 659 to 1,315 s each on 16 vCPUs (AMD EPYC, Intel Xeon).", "r²SCAN relaxation of the stack in the DFT code, 10 runs (384 atoms): 292 to 704 s each on 16 vCPUs (AMD EPYC)."]}